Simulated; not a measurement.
{"step": "H2O2* → 2 OH*", "covered_by": "O*, 10 in the cell, or 9.7 a nm²", "face": "Ir(111)", "about": "Part of a network of reactions for the thermal atomic layer deposition of Ir on itself. The slab was cut from the crystal at rev-vdW-DF2's lattice (a = 3.859 Å), and is 11.1 Å thick, with its lowest 67% of atoms held. In rev-vdW-DF2's tests of this slab with Cl, CO and an adatom, a finer k-mesh than the energies' moved an energy of adsorption by up to 0.02 eV (1.0%), a wider cell (where the site was the same) by 0.05 eV (2.3%), and more held layers by 0.06 eV (2.9%), where the percentages are of those energies' mean size.", "method": "Plane-wave PAW DFT in our DFT code. rev-vdW-DF2 made the structures and vibrations, from starts that learned potentials proposed, and r²SCAN+rVV10, optB88-vdW and RPBE are single points on those structures. optB88-vdW is close kin to rev-vdW-DF2, so their agreement shows little. RPBE has no dispersion, so it binds large fragments too weakly, to the slab and to each other. A star marks what is adsorbed. Energies are electronic, with no zero-point energy unless they say so. PET-MAD ran with D3 dispersion. The slab is Ir96, with its lowest 64 atoms held, in a cell of 1.03 nm² by 27.5 Å, with a dipole correction. Its k-mesh is 2×2 shifted for structures and 3×3 shifted for energies, which are extrapolated from a Gaussian smearing of 0.2 eV. Each energy had a search for lower electronic states. rev-vdW-DF2's also tested for a magnet, and the other methods have spin only where it found one. In a bond or a structure the slab's atoms are marked (s) and the layer's (l), and z is from the slab's highest atom under the layer alone. Atoms count as bonded within 1.22 times the sum of their covalent radii plus 0.1 Å, and hollows of different stacking aren't told apart. Wavenumbers are with the slab held still, so by the reduced mass the stretch of a bond to one of its atoms is too low, by up to about half where that atom is much the lighter. The layer is held still too, so the stretch of a heavy atom's bond to one of its light atoms can be several times too low. The layer's copies are spectators, and whatever the equation names is added to them. Every structure has that same count, which stay whole on the slab but are arranged anew, and its energy is taken against the layer alone, as its own search arranged it, which needn't be the lowest way. What is added can squeeze the spectators into the rest of a small cell, which can cost more than on a wide face at this coverage. Only a metal atom that is added, bare or in a complex, may bond to spectators, and not if one of its ligands is their like. Any other bond to one counts as another species, and so as another step. Whether such a layer would form, or last at a process's temperature, isn't tested here. Each reactant and product is at its lowest found, in a cell of its own with the whole layer.", "the_layer_alone_in_rev-vdW-DF2": {"copies_by_their_bonds": {"O to 3 Ir": 10}}, "search": "The learned potential PET-MAD began 18 scans and 40 guesses with the bonds half made, tried tops in 112 further arrangements of the spectators, and refined the lowest. DFT tried 3 of its lowest paths, and a lower one may exist. Moves between sites, of the spectators too, are taken to be faster than the step.", "known_errors": ["Against 15 barriers of small molecules on Ru, Rh, Ir and NiAl, derived from measurements (three are those of functionals that match molecular beams, one of them RPBE), the mean absolute error was 0.41 eV (46% of the mean size) in rev-vdW-DF2, 0.50 (55%) in r²SCAN+rVV10, 0.35 (39%) in optB88-vdW and 0.16 (18%) in RPBE. On average rev-vdW-DF2 put the 7 from the gas 0.56 eV (77%) too low, the 5 splittings on the surface 0.29 eV (31%) too low and the 3 recombinations 0.28 eV (22%) too high. In rev-vdW-DF2, 29 differences between them of over 0.2 eV (0.87 on average) were 58% off, and 86% had the right sign. So rev-vdW-DF2 missed our pass mark (0.2 eV and 25%, with differences under 50% off and 85% right in sign). RPBE met it. Trends between faces are barely tested. No measured case had a halogen, a precursor or a large ligand, or was on Mo or a silicide.", "That check is of clean faces. Among spectators only two values were checked, water's binding among O on Ru and CO's barrier to burning among O on Rh (with 0.44 of a layer, against the measured 0.5), and the mean absolute error was 0.18 eV (20% of the mean size) in rev-vdW-DF2, 0.33 (37%) in r²SCAN+rVV10, 0.18 (21%) in optB88-vdW and 0.27 (30%) in RPBE. These are too few for a pass.", "A lower arrangement may exist. A fragment that is no step's reactant has seldom had such a start.", "Of 161 random states and tops on covered faces, a search twice as long from another seed found one lower by over 0.1 eV for 29 (18%), by 1.12 eV at most, and only a higher one for 25. It found one for 1 of the 2 that had none.", "In 14 random cases with no spin in the narrower cells, VASP's r²SCAN+rVV10 gave the saddles' heights over their two ends within 0.008 eV of this program's on average (1.0% of their mean size), and 0.04 eV at worst."], "outcome": "The top is a saddle that was converged on DFT's forces, with a negative curvature along its mode. DFT relaxations from its two sides gave the structures before and after it. Those could stop at 0.05 eV/Å, so either may be a shelf and no true minimum.", "top_above_the_reactants_eV": {"covered": {"rev-vdW-DF2": 0.21, "r²SCAN+rVV10": 0.25, "optB88-vdW": 0.17, "RPBE": 0.26, "range": "0.09 eV, 40% of their mean size (0.08 eV without RPBE)"}, "clean": {"rev-vdW-DF2": 0.07, "r²SCAN+rVV10": 0.11, "optB88-vdW": 0.07, "RPBE": 0.14}}, "top_above_the_free_molecule_eV": {"covered": {"rev-vdW-DF2": -0.16, "r²SCAN+rVV10": -0.35, "optB88-vdW": -0.21, "RPBE": 0.58, "range": "0.93 eV, 286% of their mean size (0.19 eV without RPBE)", "signs": "differ, but only by RPBE's"}, "clean": {"rev-vdW-DF2": -0.59, "r²SCAN+rVV10": -0.73, "optB88-vdW": -0.6, "RPBE": 0.07}}, "top_above_the_products_eV": {"covered": {"rev-vdW-DF2": 1.88, "r²SCAN+rVV10": 2.07, "optB88-vdW": 1.84, "RPBE": 1.8, "range": "0.27 eV, 14% of their mean size (0.23 eV without RPBE)"}, "clean": {"rev-vdW-DF2": 2.45, "r²SCAN+rVV10": 2.7, "optB88-vdW": 2.44, "RPBE": 2.22}}, "reaction_energy_eV": {"covered": {"rev-vdW-DF2": -1.68, "r²SCAN+rVV10": -1.81, "optB88-vdW": -1.66, "RPBE": -1.54, "range": "0.27 eV, 16% of their mean size (0.15 eV without RPBE)", "signs": "agree"}, "clean": {"rev-vdW-DF2": -2.38, "r²SCAN+rVV10": -2.59, "optB88-vdW": -2.38, "RPBE": -2.07}}, "rise_of_the_top_from_the_clean_face_eV": {"rev-vdW-DF2": 0.43, "r²SCAN+rVV10": 0.39, "optB88-vdW": 0.39, "RPBE": 0.51, "range": "0.12 eV, 28% of their mean size (0.04 eV without RPBE)", "signs": "agree"}, "rates": {"about": "By transition-state theory, at kT/h over the highest in free energy of the top and the two sides, with no tunnelling, diffusion or count of equivalent paths. Where two fragments meet, a constant is per site, and is to be multiplied by both coverages. The adsorbate's atoms vibrate harmonically on a rigid slab, with imaginary modes and those under 50 cm⁻¹ raised to that, which understates the entropy of what is loosely bound. They leave out the layer's own vibrations and the entropy of its arrangements.", "°C": [200, 300, 400], "forward": {"rev-vdW-DF2_zero_point_change_to_the_top_eV": -0.07, "rev-vdW-DF2_prefactor_over_the_top_at_300_°C_per_s": "4.4e+12", "log10_rate_constant_per_s": {"rev-vdW-DF2": [11.1, 11.4, 11.7], "r²SCAN+rVV10": [10.7, 11.1, 11.3], "optB88-vdW": [11.5, 11.7, 11.9], "RPBE": [10.5, 10.9, 11.3], "range": [1.0, 0.8, 0.6], "range_without_RPBE": [0.8, 0.6, 0.6]}}, "backward": {"rev-vdW-DF2_zero_point_change_to_the_top_eV": -0.01, "rev-vdW-DF2_prefactor_over_the_top_at_300_°C_per_s": "3.2e+12", "log10_rate_constant_per_s": {"rev-vdW-DF2": [-7.5, -4.0, -1.5], "r²SCAN+rVV10": [-9.4, -5.6, -2.9], "optB88-vdW": [-7.0, -3.6, -1.2], "RPBE": [-6.6, -3.3, -0.9], "range": [2.8, 2.3, 2.0], "range_without_RPBE": [2.4, 2.0, 1.7]}}, "from_the_gas": {"about": "Of an ideal gas that is trapped at every collision, and then either leaves or takes this step, on 15 sites a nm². It assumes a free way to where the path begins, which may be a ready hole in the layer, so the real chance may be orders of magnitude lower.", "collisions_per_site_and_s_at_10_Pa": [14000.0, 13000.0, 12000.0], "log10_chance_per_collision_if_the_way_in_is_free": {"rev-vdW-DF2": [-2.0, -2.2, -2.3], "r²SCAN+rVV10": [-0.3, -0.6, -0.9], "optB88-vdW": [-1.5, -1.7, -1.9], "RPBE": [-9.9, -8.7, -7.8], "range": [9.6, 8.1, 6.9], "range_without_RPBE": [1.7, 1.6, 1.4]}}}, "in_rev-vdW-DF2": {"apart": {"H2O2*": "O to 1 Ir", "OH*": "O to 1 Ir"}, "along_the_path": {"before": {"eV_against_the_top_on_the_structures_mesh": -0.23, "parting_O1–O3_Å": 1.48, "bonded": "O to 1 Ir"}, "top": {"eV_against_the_top_on_the_structures_mesh": 0.0, "parting_O1–O3_Å": 1.87, "bonded": "O to 1 Ir"}, "after": {"eV_against_the_top_on_the_structures_mesh": -1.78, "parting_O1–O3_Å": 2.71, "bonded": "O to 1 Ir (×2)"}}, "at_the_top": {"bonds_to_the_slab_Å": {"O3–Ir(s)": [2.0]}, "own_bonds_Å": {"O1–H2": 0.98, "O3–H4": 0.98}, "bader_charge_e": -0.26, "bader_charges_e": {"O1": -0.66, "H2": 0.55, "O3": -0.73, "H4": 0.59}, "work_function_eV": {"the_layer_alone": 6.36, "with_it": 6.25}, "moment_of_the_cell_μB": 0.44, "wavenumbers_cm-1": "157i 113 138 159 189 328 439 662 864 921 3541 3607", "to_the_nearest_spectators_Å": ["H2–O(l) 2.33", "H4–O(l) 2.41", "O1–O(l) 3.07"], "structure_Å": "O1 0.00 0.00 2.75; H2 -0.90 -0.24 3.05; O3 0.28 -1.66 1.96; H4 1.20 -1.57 2.30; Ir(s) 0.27 -1.73 -0.05; O(l) -2.36 -0.17 1.24; O(l) 2.91 -0.26 1.23; O(l) 1.60 2.14 1.25"}}, "notes": ["The top's structure and vibrations were found without spin. Its single point has spin, which lowers it by 0.03 eV in rev-vdW-DF2.", "In RPBE the reactant lies above the free molecule at this structure, so barriers and rates from that state mean little there."], "doubts": ["The barrier to getting through the layer from the gas has no estimate here, and may be what limits this step.", "Some of these results are doubtful; see the notes after them."], "notes_on_the_results": {"doubts": ["The top has a force of 0.41 eV/Å in the run that gave its energy."]}, "run_times": ["a search for a fragment's layers with the learned potential PET-MAD (114 atoms): 1,346 s on 16 vCPUs (AMD EPYC).", "anneals by molecular dynamics, and relaxations with a learned potential, and not DFT (106 atoms): 139 s on one shared H100.", "relaxations with a learned potential, and not DFT (106 atoms): 1 s on one shared H100.", "rev-vdW-DF2 relaxation of a slab in our DFT code, 5 runs (106 atoms): 68 to 123 s each on 16 vCPUs (AMD EPYC, Intel Xeon).", "rev-vdW-DF2 single point on a slab in our DFT code, with a search for lower electronic states, 3 runs (106 to 110 atoms): 48 to 765 s each on 16 vCPUs (AMD EPYC).", "a search for a fragment's poses with the learned potential PET-MAD (100 atoms): 318 s on 16 vCPUs (AMD EPYC).", "a search for a step's saddles with the learned potential PET-MAD, 2 runs (100 to 110 atoms): 2,928 to 3,202 s each on 16 vCPUs (AMD EPYC, Intel Xeon).", "a search for a fragment's poses among spectators with the learned potential PET-MAD (110 atoms): 431 s on 16 vCPUs (AMD EPYC).", "rev-vdW-DF2 search for a saddle and its ends in our DFT code, with the learned potential PET-MAD choosing the steps (110 atoms): 1,388 s on 16 vCPUs (AMD EPYC).", "r²SCAN+rVV10 single point on a slab in our DFT code, with a search for lower electronic states (106 atoms): 225 s on 16 vCPUs (AMD EPYC).", "optB88-vdW single point on a slab in our DFT code, with a search for lower electronic states (106 atoms): 71 s on 16 vCPUs (AMD EPYC).", "RPBE single point on a slab in our DFT code, with a search for lower electronic states (106 atoms): 48 s on 16 vCPUs (AMD EPYC).", "r²SCAN+rVV10 single point on a slab in our DFT code, with a search for lower electronic states (110 atoms): 1,030 s on 32 vCPUs (AMD EPYC).", "optB88-vdW single point on a slab in our DFT code, with a search for lower electronic states (110 atoms): 266 s on 32 vCPUs (AMD EPYC).", "RPBE single point on a slab in our DFT code, with a search for lower electronic states (110 atoms): 518 s on 32 vCPUs (Intel Xeon).", "rev-vdW-DF2 force constants of an adsorbate by finite differences in our DFT code (110 atoms): 730 s on 16 vCPUs (Intel Xeon)."]}